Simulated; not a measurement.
{"formula": "Ca3Pt2Ag", "space_group": "Cmmm", "property": "electric field gradients and quadrupole couplings", "method": {"name": "r²SCAN", "program": "dft", "known_error": "These runs use's own PAW data, which differ from the ground state's."}, "notes": ["The gradients are for atoms at rest. Vzz is the tensor's principal value of largest size. A coupling is the size of eQVzz/h, for the isotope's tabulated quadrupole moment Q (Stone, IAEA, INDC(NDS)-0833, 2021). A site's number counts its element's sites in the structure's order.", "Spin–orbit coupling is left out, which can move the gradients at and beside Pt. In our tests it moved some heavy elements' by next to nothing, and Bi's in Bi₂Se₃ by over half.", "We haven't compared a gradient at Pt with measurement, so the known error doesn't cover it."], "caution": "Some of these results are doubtful; see the notes after them.", "values": {"sites": {"Ca1": {"Vzz_1e21_V_per_m2": 1.6, "asymmetry": 0.89, "isotope": "43Ca", "quadrupole_coupling_size_MHz": 1.58, "highest_NQR_line_MHz": 0.309}, "Ca2": {"Vzz_1e21_V_per_m2": 0.68, "asymmetry": 0.37, "isotope": "43Ca", "quadrupole_coupling_size_MHz": 0.675, "highest_NQR_line_MHz": 0.143}, "Pt": {"Vzz_1e21_V_per_m2": 3.23, "asymmetry": 0.05, "Vzz_axis": "along b"}, "Ag": {"Vzz_1e21_V_per_m2": -1.18, "asymmetry": 0.6}}}, "structure": {"cell": {"a": 4.993, "b": 14.95, "c": 3.539}, "sites": [["Ca", "2a", 0, 0, 0], ["Ca", "4i", 0, 0.3237, 0], ["Pt", "4j", 0, 0.1596, 0.5], ["Ag", "2c", 0.5, 0, 0.5]], "relaxed_in": "r²SCAN", "starting_structure": "a calculated one from the Alexandria database"}, "ground_state": {"method": "r²SCAN", "program": "dft", "energy_above_hull_meV_per_atom": 36, "magnetic_order": "none"}, "notes_on_the_results": {"notes": ["By Löwdin's projections in the DFT code, Pt's d orbitals hold 9.25 electrons, and dxy + dx²−y² − (dxz + dyz)/2 − dz² is +0.01, with z along the axis of Vzz. These counts move charge from anions to cations, so they compare only between sites with like neighbours, and to about 0.03 electron. A positive imbalance makes Vzz more positive, but uneven p orbitals, which aren't counted, often outweigh it.", "The gradient at Pt is what is left of large parts that cancel.", "At Ca1, Ca2 and Ag, a coarser mesh of k-points may change the gradient by up to a quarter, or by 0.04 × 10²¹ V/m² where it is small.", "Where the asymmetry is near 1, Vzz's sign and axis say little."]}, "run_times": {"this_property": ["r²SCAN single point with electric field gradients (6 atoms, 3,072 k-points): 2.3 min on 4 vCPUs (Intel Xeon).", "r²SCAN single point with electric field gradients on a coarser k-mesh as a check (6 atoms, 1,404 k-points): 39 s on 4 vCPUs (Intel Xeon).", "r²SCAN single point (6 atoms, 640 k-points): 20 s on 4 vCPUs (AMD EPYC).", "Together these used 13 vCPU-minutes."]}}